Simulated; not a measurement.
{"formula": "Pb2MnWO6", "space_group": "Pnma", "property": "altermagnetism and spin splitting", "method": {"name": "r²SCAN+U (U = 1.7 eV on Mn and 3 eV on W)", "program": "dft", "known_error": "Its classing of a given order agreed with a second analysis for all 137 antiferromagnets in our tests, so it is as sure as the calculated order and structure."}, "notes": ["The values leave out spin–orbit coupling.", "The remaining notes are on the crystal's structure and ground state.", "In our tests on oxides, the gap in r²SCAN with a U missed measured ones by 0.5 eV on average, and was about as often too wide as too narrow.", "r²SCAN+U can choose the wrong magnetic order, or give one to a crystal that really has none."], "values": {"is_altermagnet": false, "largest_spin_moment_within_a_sphere_μB": 4.19, "best_other_order_less_best_altermagnet_meV_per_magnetic_atom": -1.2}, "structure": {"cell": {"a": 11.76, "b": 7.984, "c": 5.877}, "sites": [["Pb", "8d", 0.1505, 0.0064, 0.2059], ["Mn", "4c", 0.3856, 0.25, 0.2374], ["W", "4c", 0.1154, 0.25, 0.7505], ["O", "4c", 0.0062, 0.25, 0.9833], ["O", "4c", 0.0174, 0.25, 0.5142], ["O", "4c", 0.2332, 0.25, 0.0428], ["O", "4c", 0.252, 0.25, 0.565], ["O", "8d", 0.1396, 0.0131, 0.788]], "relaxed_in": "r²SCAN+U (U = 1.7 eV on Mn and 3 eV on W)", "starting_structure": "a calculated one from the Materials Project"}, "ground_state": {"method": "r²SCAN+U", "program": "dft", "energy_above_hull_meV_per_atom": 0, "magnetic_order": "antiferromagnetic"}, "notes_on_the_results": {"notes": ["In the calculated order, spins are opposed in all of the Mn–Mn pairs at 5.56 Å and in all at 5.72 Å. The real crystal's pattern can be another.", "It isn't an altermagnet, since an inversion takes one spin's atoms to the other's, which makes the two spins' bands the same at every k-point. Of the orders that were searched, the best altermagnet lies 1.2 meV per Mn higher. That compares the best order of each sort on the structure and k-points of the search's rougher runs, and so leaves out what each gains by relaxing."]}}